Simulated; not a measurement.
{"title": "HCl breaking the last Si–O back bond of (*O)SiF(CH₃)₂, on α-cristobalite SiO₂(101) with 4.9 single silanols per nm²", "sort": "cleavage of the last back bond", "process": "chemical etching, by neutral molecules or atoms in a vacuum, with no ions, light or solvent", "equation": "(*O)SiF(CH₃)₂ + HCl(g) → *OH + SiClF(CH₃)₂(g)", "notation": "A star marks an atom that is bound to the rest of the solid, a dot a dangling bond, and (g) one molecule or atom in the gas.", "surface": "α-cristobalite SiO₂(101) with 4.9 single silanols per nm². In place of one OH, a further Si atom with CH₃, CH₃ and F was bound to the surface through O.", "molecules": ["HCl, hydrogen chloride"], "series": [{"series": "A molecule breaks one of a surface atom's bonds (the proton's relay: none; the surface: α-cristobalite SiO₂(101) with 4.9 single silanols per nm²; the site: 1; the bond: to *O (a back bond); the atom's end groups: F(CH₃)₂; the atom's bonds to the solid: 1; the added atom: Si through O)", "what_changes": "the etchant", "here": "HCl"}, {"series": "A molecule breaks one of a surface atom's bonds (the etchant: HCl; the proton's relay: none; the surface: α-cristobalite SiO₂(101) with 4.9 single silanols per nm²; the site: 1; the bond: to *O (a back bond); the atom's bonds to the solid: 1; the added atom: Si through O)", "what_changes": "the atom's end groups", "here": "F(CH₃)₂"}], "method": {"slab": "The slab was cut from the bulk crystal, with two sheets of tetrahedra. Its lowest layers are held at the bulk's places, and their cut bonds are capped with H. Its top was annealed with the learned potential PET-MAD-S 1.6, and r²SCAN+rVV10 then chose among several forms. For this record DFT relaxed all but the 40 held atoms of the slab's 121 (Si₃₃C₂H₂₁O₆₄F), in a periodic cell of 12.86 by 12.86 Å at 99° (1.63 nm²) that is 27.5 Å high. The cell's sides and the held atoms' places were set beforehand, with our DFT code, another plane-wave PAW code.", "dft": "Plane-wave PAW DFT in VASP 6.6.1, with a cutoff of 500 eV, the Γ point alone, Gaussian smearing of 0.01 eV and a dipole correction. Each gas is one molecule in a box, at the same cutoff. The PAW datasets are VASP's C_GW_new, Cl_h, F_GW_new, H_GW, O_GW_new and Si, whose projectors are applied in real space on slabs. Structures were converged on r²SCAN+rVV10's own forces, to 0.03 eV/Å unless a doubt says otherwise, by our optimiser, in which a learned potential only chooses the next point. Each energy is then a single point from a fresh start, with its total moment held at a whole number. Where a closed shell on a slab had orbitals that polarise easily, or a narrow gap, a start with opposed moments was tried too, and a triplet if that won, if the gap was narrow or, in r²SCAN+rVV10, if one atom had filled and empty levels close together. A molecule with a small gap was tried at other total moments. Other methods began from r²SCAN+rVV10's moments, and on a slab kept an open shell's total. The lowest state is given, and that search can miss a lower one. The values in HSE06-D3(BJ), rev-vdW-DF2 and RPBE are such single points on r²SCAN+rVV10's structures, and not those methods' own minima or saddles. RPBE has no dispersion term, so can put a state that dispersion binds, as it does a large adsorbed molecule, far too high. Short launches in RPBE start each run, seed its spins, and print the charges of r²SCAN+rVV10's orbitals, which they then hold still. Their energies and forces, of which VASP can warn, aren't used. HSE06's exact exchange is on VASP's coarser grid (PRECFOCK = Fast), which by an estimate puts about 1% of such cases off by 0.02 to 0.05 eV, or over 10% of a small value.", "search": "Paths were searched with the potential PET-MAD (PET-MAD-S 1.6, learned from r²SCAN without spin), with D3(BJ) added. From 1 choice of reacting atoms it relaxed 167 poses with the bonds half made, tried to climb from 21 of them to saddles, and drove the bonds from 16 other starts, and found 24 paths, repeats included. 5 of the lowest paths were then tried in DFT. The record gives one that runs downhill from the gas if there is one, and otherwise the lowest, preferring those without side reactions. Each saddle has a negative curvature in DFT, and was followed down on both sides. A lower path, or another reaction altogether, may exist. Any barrier between the gas and the path's start wasn't searched for in DFT. Beside those counts, a second search from 34 new starts, with another learned potential, offered DFT two further paths. The path that is given came from it. The lowest product was also sought by a second search, from new starts. Adsorbed forms were then sought again, by 268 relaxations on PET-MAD, this time also keeping those in which a proton passes to a base. DFT relaxed 1 of the new forms, which gave the adsorbed complex. That further search for adsorbed forms also began on O atoms within 5.8 Å of the reacting atom, as it did in only a few like steps.", "clusters": "A value “on a cluster” is the slab's in HSE06-D3(BJ), plus the named method's less HSE06-D3(BJ)'s on C2H10ClFOSi2, which is cut from each structure around the reacting atoms, with H on its 3 cut bonds. A gas is its own cluster. Those runs are PySCF's, all-electron and scalar-relativistic (X2C), with density fitting and no counterpoise correction. The functionals are in x2c-TZVPPall with added diffuse functions, and the VV10 and rVV10 terms are evaluated on densities that were converged without them. CCSD(T) is on restricted Hartree–Fock orbitals in x2c-TZVPPall, with a frozen core, and without the empty natural orbitals that MP2 and HSE06 hardly fill. MP2 adds those orbitals and the step to x2c-QZVPPall with diffuse functions, without extrapolating. Whatever the cluster leaves out, such as most of a molecule's binding by dispersion, stays the hybrid's. As a test of the cut, the change from r²SCAN+rVV10 to HSE06-D3(BJ) in the reaction energy differs by 0.08 eV between cluster and slab, or 18% of that value. In six steps of deposition, ωB97M-V's values on a cluster lay a mean 0.07 eV (6%) from its values on the whole slab in our DFT code, mostly binding more, and 0.19 eV (25%) for one adsorption.", "zero_point_terms": "They are harmonic, from the vibrations of 14 atoms at and around the reacting bonds, with all the others held. DFT's are from central differences of 0.03 Å, which soften the turning of an X–H, so that a free H₂'s or HF's reads up to about 200i cm⁻¹. "}, "known_errors": ["Where 17 saddles from the same search were set against experiments, mostly for small molecules on silicon and metals, r²SCAN+rVV10's energy from the gas was off by 0.38 eV on average (70% of their mean size), and too low in 16. Against seven measured activation energies of eliminations from silanes, halodisilanes and germanes in the gas, r²SCAN+rVV10 with zero-point terms was off by 0.18 eV on average (8%), and missed our mark on the changes between like reactions (0.28 eV off, or about 100% of their mean size). On those molecules ωB97M-V (7%) and CCSD(T) (5%) met our marks. The highest step of one atom's removal didn't predict the measured activation energies of eight whole etches of Si and SiO₂, and missed our mark. Three of those, all by halogens or their atoms, had a stage for which no path to a stable product was found, and the other five were off by 0.8 eV on average (about 80%). These checks, and any counts of repeated searches, are from calculations in our DFT code, another code. The quickest 26 of 28 steps that were searched afresh in both codes had the same sort of outcome, though in one a search found only a part of the path. Their r²SCAN+rVV10 barriers and other energies differed by a mean 0.018 eV (under 2%), and by at most 0.05 eV but for two reaction energies (0.13 and 0.28 eV), whose searches probably found different products. The other 2 weren't compared.", "In a random 44 steps with a whole barrier, a harder search from another seed moved that by a mean 0.04 eV (3%), and lowered no highest saddle by over 0.05 eV, but in two it found only a barrier 0.3 or 0.5 eV (5 or 48%) higher. Of eight with a partial or stray path, it lowered one by 1.05 eV (75% of those barriers' mean). Of 11 with no barrier, it gave a saddle in one. ", "Energies are electronic ones, extrapolated to no smearing, with no zero-point, thermal or entropy terms and no spin–orbit coupling. They hold for this slab and coverage, and the slab's size wasn't varied for this case.", "A lower adsorbed form may still lie nearby. "], "reacting_bonds": {"mechanism_searched": "The reacting Si atom gains Cl, and the O atom from which it parts gains H.", "site_and_mechanism": "directly", "bonds_to_form": ["Si112–Cl122", "O111–H123"], "bonds_to_break": ["Cl122–H123", "Si112–O111"]}, "outcome": "One saddle was found on the path.", "values": [{"quantity": "barrier", "definition": "The energy of the saddle less that of the adsorbed complex. The path itself starts 0.20 eV above the latter, and no barrier between those two was calculated.", "eV": {"r²SCAN+rVV10": 1.31, "CCSD(T) on a cluster": null, "HSE06-D3(BJ)": 1.36, "rev-vdW-DF2": 1.24, "RPBE": 1.3, "ωB97M-V on a cluster": null}, "agreement": "The slab's 3 methods with dispersion span 0.12 eV, or 9% of r²SCAN+rVV10's value.", "zero_point_term_to_add_eV": {"r²SCAN+rVV10": 0.07}}, {"quantity": "saddle's energy from the gas", "definition": "The energy of the saddle less that of the reactants apart. It's negative where the saddle lies below the gas's level.", "eV": {"r²SCAN+rVV10": 0.8, "CCSD(T) on a cluster": 0.99, "HSE06-D3(BJ)": 0.84, "rev-vdW-DF2": 0.77, "RPBE": 1.16, "ωB97M-V on a cluster": 0.86}, "agreement": "The slab's 3 methods with dispersion agree on the sign, and span 0.07 eV, or 9% of r²SCAN+rVV10's value. RPBE, without dispersion, has the same sign as r²SCAN+rVV10.", "zero_point_term_to_add_eV": {"r²SCAN+rVV10": 0.12}}, {"quantity": "reverse barrier", "definition": "The energy of the saddle less that of the path's end.", "eV": {"r²SCAN+rVV10": 0.87, "CCSD(T) on a cluster": 0.92, "HSE06-D3(BJ)": 0.88, "rev-vdW-DF2": 0.83, "RPBE": 0.98, "ωB97M-V on a cluster": 0.85}, "agreement": "The slab's 3 methods with dispersion span 0.05 eV, or 6% of r²SCAN+rVV10's value.", "zero_point_term_to_add_eV": {"r²SCAN+rVV10": 0.01}}, {"quantity": "adsorption energy", "definition": "The energy of the adsorbed complex less that of the reactants apart. It's negative where the gas binds, before it reacts. Only places near the reacting sites were searched.", "eV": {"r²SCAN+rVV10": -0.51, "CCSD(T) on a cluster": null, "HSE06-D3(BJ)": -0.53, "rev-vdW-DF2": -0.47, "RPBE": -0.14, "ωB97M-V on a cluster": null}, "agreement": "The slab's 3 methods with dispersion agree on the sign, and span 0.06 eV, or 12% of r²SCAN+rVV10's value. RPBE, without dispersion, has the same sign as r²SCAN+rVV10.", "zero_point_term_to_add_eV": {"r²SCAN+rVV10": 0.05}}, {"quantity": "reaction energy", "definition": "The energy of the products apart less that of the reactants apart. It's negative where the step releases energy. The surface after was relaxed from this path's end, and may not be in its lowest form.", "eV": {"r²SCAN+rVV10": 0.44, "CCSD(T) on a cluster": 0.59, "HSE06-D3(BJ)": 0.48, "rev-vdW-DF2": 0.4, "RPBE": 0.09, "ωB97M-V on a cluster": 0.53}, "agreement": "The slab's 3 methods with dispersion agree on the sign, and span 0.08 eV, or 18% of r²SCAN+rVV10's value. RPBE, without dispersion, has the same sign as r²SCAN+rVV10.", "zero_point_term_to_add_eV": {"r²SCAN+rVV10": 0.09}}, {"quantity": "reaction energy before anything leaves", "definition": "The energy of the path's end less that of the reactants apart.", "eV": {"r²SCAN+rVV10": -0.07, "CCSD(T) on a cluster": 0.08, "HSE06-D3(BJ)": -0.05, "rev-vdW-DF2": -0.06, "RPBE": 0.19, "ωB97M-V on a cluster": 0.01}, "agreement": "The slab's 3 methods with dispersion agree on the sign, and span 0.02 eV. RPBE, without dispersion, has the opposite sign to r²SCAN+rVV10. CCSD(T) on a cluster has the opposite sign to r²SCAN+rVV10.", "zero_point_term_to_add_eV": {"r²SCAN+rVV10": 0.1}}, {"quantity": "desorption energy of what leaves", "definition": "The energy of the products apart less that of the path's end. It includes the surface's relaxation afterwards, and no barrier to it was searched for.", "eV": {"r²SCAN+rVV10": 0.51, "CCSD(T) on a cluster": 0.51, "HSE06-D3(BJ)": 0.53, "rev-vdW-DF2": 0.45, "RPBE": -0.1, "ωB97M-V on a cluster": 0.52}, "agreement": "The slab's 3 methods with dispersion agree on the sign, and span 0.08 eV, or 16% of r²SCAN+rVV10's value. RPBE, without dispersion, has the opposite sign to r²SCAN+rVV10.", "zero_point_term_to_add_eV": {"r²SCAN+rVV10": -0.02}}], "rate_constants": {"about": "log₁₀ of rates in s⁻¹ over one saddle at one site, by harmonic transition-state theory. Each takes its method's energies, and r²SCAN+rVV10's quantum vibrations of the atoms that the zero-point terms cover, with those under 50 cm⁻¹ raised to that. The spread is that of the methods with dispersion. It isn't the whole error, since tunnelling, other paths, anharmonic motion and the other atoms' entropy are left out. None is given where a barrier is too low for the theory, or from a molecule that the method binds by under 3kT. They haven't been checked against measurements, and aren't rates of growth or etching.", "tables": [{"of": "From the gas over the saddle. It's for a free site and an ideal gas at 1 Torr, and holds while adsorbed molecules mostly desorb again. None is given where they would mostly fill the site.", "rates": [{"celsius": 25, "log10_per_second": {"r²SCAN+rVV10": -12.8, "CCSD(T) on a cluster": -16.0, "HSE06-D3(BJ)": -13.3, "rev-vdW-DF2": -12.3, "RPBE": -18.9, "ωB97M-V on a cluster": -13.7}, "spread_in_decades": 3.7}, {"celsius": 250, "log10_per_second": {"r²SCAN+rVV10": -6.2, "CCSD(T) on a cluster": -8.0, "HSE06-D3(BJ)": -6.5, "rev-vdW-DF2": -5.9, "RPBE": -9.6, "ωB97M-V on a cluster": -6.7}, "spread_in_decades": 2.1}, {"celsius": 600, "log10_per_second": {"r²SCAN+rVV10": -2.6, "CCSD(T) on a cluster": -3.7, "HSE06-D3(BJ)": -2.7, "rev-vdW-DF2": -2.4, "RPBE": -4.6, "ωB97M-V on a cluster": -2.9}, "spread_in_decades": 1.3}]}, {"of": "From the adsorbed complex over the saddle. The molecule can desorb instead, so this doesn't rank gases by how readily they react.", "rates": [{"celsius": 25, "log10_per_second": {"r²SCAN+rVV10": -10.9, "HSE06-D3(BJ)": -11.8, "rev-vdW-DF2": -9.7, "RPBE": -10.7}, "spread_in_decades": 2.1}, {"celsius": 250, "log10_per_second": {"r²SCAN+rVV10": -0.8, "HSE06-D3(BJ)": -1.3, "rev-vdW-DF2": -0.1, "RPBE": null}, "spread_in_decades": 1.2}, {"celsius": 600, "log10_per_second": {"r²SCAN+rVV10": 4.6, "HSE06-D3(BJ)": 4.3, "rev-vdW-DF2": 5.0, "RPBE": null}, "spread_in_decades": 0.7}]}, {"of": "Backwards from the path's end over the saddle. The molecule can desorb instead, so this doesn't rank gases by how readily they react.", "rates": [{"celsius": 25, "log10_per_second": {"r²SCAN+rVV10": -3.2, "CCSD(T) on a cluster": -4.0, "HSE06-D3(BJ)": -3.4, "rev-vdW-DF2": -2.5, "RPBE": null, "ωB97M-V on a cluster": -2.8}, "spread_in_decades": 1.5}, {"celsius": 250, "log10_per_second": {"r²SCAN+rVV10": 3.1, "CCSD(T) on a cluster": 2.7, "HSE06-D3(BJ)": 3.0, "rev-vdW-DF2": 3.5, "RPBE": null, "ωB97M-V on a cluster": 3.4}, "spread_in_decades": 0.8}, {"celsius": 600, "log10_per_second": {"r²SCAN+rVV10": 6.5, "CCSD(T) on a cluster": 6.2, "HSE06-D3(BJ)": 6.4, "rev-vdW-DF2": 6.7, "RPBE": null, "ωB97M-V on a cluster": 6.6}, "spread_in_decades": 0.5}]}]}, "notes": ["A separate search over sites and conformers found no product of this equation alone that lies more than 0.05 eV below this path's.", "CCSD(T) on a cluster gave no energy for the adsorbed complex. That calculation wasn't run.", "ωB97M-V on a cluster gave no energy for the adsorbed complex. That calculation wasn't run."], "states": {"about": "All of these are r²SCAN+rVV10's, unless a key names another method. An atom's number is its place in the cell, and a bonded neighbour is any atom within about 1.3 times the sum of the covalent radii, which at a saddle can be a mere contact. Energies count from the surface before the step, with any arriving gas far away. An imaginary wavenumber is from DFT's curvature along a direction that the optimiser's model gave, so its size is roughly a lower limit. Stiff vibrations are the harmonic ones above 1300 cm⁻¹, of the atoms around the reacting bonds alone. A slab's gap and edges are those of the whole thin slab at its k-points, surface states and underside included, so they aren't the material's own. Where a molecule has no bound empty level, its LUMO is a state of its box. The dipole is the whole cell's, and is positive where its positive end is on top. Bader's charges are from VASP's smooth valence density, in basins that critic2 found, and in tests lay up to 0.23 e from those of our DFT code (about 6% of Si's, and 10% of H's). ", "in_order": [{"state": "the surface before the step", "is": "a minimum", "lengths_Å": {"Si112–O111": 1.62}, "bonded_neighbours_Å": {"O111": "Si81 1.61, Si112 1.62", "Si112": "F121 1.62, O111 1.62, C113 1.84, C117 1.84"}, "bader_charges_e": {"O111": -1.63, "Si112": 3.02}, "gap_eV": {"r²SCAN+rVV10": 6.45, "HSE06-D3(BJ)": 7.29}, "band_edges_from_the_vacuum_eV": {"r²SCAN+rVV10": {"highest_filled": -7.69, "lowest_empty": -1.24}, "HSE06-D3(BJ)": {"highest_filled": -8.41, "lowest_empty": -1.11}}, "dipole_e_Å": 0.22, "angles_deg": {"Si112–O111–Si81": 150}}, {"state": "the arriving gas", "is": "a molecule of HCl", "lengths_Å": {"Cl122–H123": 1.28}, "stiff_vibrations_per_cm": [2979], "bonded_neighbours_Å": {"Cl122": "H123 1.28", "H123": "Cl122 1.28"}, "bader_charges_e": {"Cl122": -0.3, "H123": 0.3}, "homo_lumo_gap_eV": {"r²SCAN+rVV10": 7.79, "HSE06-D3(BJ)": 8.3}}, {"state": "the adsorbed complex", "is": "a minimum off the path, the lowest that was found with the gas whole, which may lie at another site", "energy_eV": -0.51, "lengths_Å": {"Cl122–H123": 1.36, "H123–O98": 1.55, "Cl122–H104": 2.28}, "bonded_neighbours_Å": {"O98": "H102 0.98, Si74 1.64", "H104": "O100 0.97", "Cl122": "H123 1.36", "H123": "Cl122 1.36"}, "bader_charges_e": {"O98": -1.47, "H104": 0.66, "Cl122": -0.49, "H123": 0.46, "sum over the atoms from the gas": -0.02}, "gap_eV": {"r²SCAN+rVV10": 6.46, "HSE06-D3(BJ)": 7.3}, "dipole_e_Å": 0.15}, {"state": "the path's start", "is": "a minimum", "energy_eV": -0.31, "lengths_Å": {"Si112–Cl122": 3.92, "O111–H123": 2.85, "Cl122–H123": 1.29, "Si112–O111": 1.64}}, {"state": "the saddle", "is": "a saddle", "energy_eV": 0.8, "lengths_Å": {"Si112–Cl122": 2.21, "O111–H123": 0.98, "Cl122–H123": 2.16, "Si112–O111": 2.06}, "angles_deg": {"H123–Cl122–Si112": 68, "O111–Si112–Cl122": 78, "Cl122–H123–O111": 112, "Si112–O111–H123": 102}, "bonded_neighbours_Å": {"O111": "H123 0.98, Si81 1.67, Si112 2.06", "Si112": "F121 1.70, C117 1.85, C113 1.86, O111 2.06, Cl122 2.21", "Cl122": "Si112 2.21", "H123": "O111 0.98"}, "bader_charges_e": {"O111": -1.52, "Si112": 2.89, "Cl122": -0.75, "H123": 0.69}, "gap_eV": {"r²SCAN+rVV10": 5.78, "HSE06-D3(BJ)": 6.61}, "dipole_e_Å": -0.13}, {"state": "the path's end", "is": "a minimum", "energy_eV": -0.07, "lengths_Å": {"Si112–Cl122": 2.05, "O111–H123": 0.96, "Cl122–H123": 4.5, "Si112–O111": 3.73}, "bonded_neighbours_Å": {"O111": "H123 0.96, Si81 1.62", "Si112": "F121 1.62, C117 1.84, C113 1.84, Cl122 2.05", "Cl122": "Si112 2.05", "H123": "O111 0.96"}, "bader_charges_e": {"O111": -1.48, "Si112": 2.91, "Cl122": -0.76, "H123": 0.69}, "gap_eV": {"r²SCAN+rVV10": 6.31, "HSE06-D3(BJ)": 7.12}, "dipole_e_Å": -0.03}, {"state": "the surface after the step", "is": "a minimum", "lengths_Å": {"O111–H123": 0.97}, "stiff_vibrations_per_cm": [3761], "bonded_neighbours_Å": {"O111": "H123 0.97, Si81 1.63", "H123": "O111 0.97"}, "bader_charges_e": {"O111": -1.47, "H123": 0.68}, "gap_eV": {"r²SCAN+rVV10": 6.71, "HSE06-D3(BJ)": 7.75}, "band_edges_from_the_vacuum_eV": {"r²SCAN+rVV10": {"highest_filled": -8.3, "lowest_empty": -1.59}, "HSE06-D3(BJ)": {"highest_filled": -9.19, "lowest_empty": -1.44}}, "dipole_e_Å": -0.09}, {"state": "the leaving gas", "is": "a molecule of SiC₂H₆ClF", "lengths_Å": {"Si112–Cl122": 2.06}, "bonded_neighbours_Å": {"Si112": "F121 1.60, C117 1.84, C113 1.84, Cl122 2.06", "Cl122": "Si112 2.06"}, "bader_charges_e": {"Si112": 2.94, "Cl122": -0.77}, "homo_lumo_gap_eV": {"r²SCAN+rVV10": 7.41, "HSE06-D3(BJ)": 7.72}}]}, "structures": {"about": "Positions in Å of the reacting groups and the atoms that hold them, with the vacuum along +z. The minima and saddles are r²SCAN+rVV10's. The slab is periodic in its plane, so two bonded atoms may be printed a cell apart.", "the path's start": "Si81 5.12 12.32 12.77; O111 4.89 11.74 14.26; Si112 4.42 12.44 15.66; C113 4.69 11.27 17.04; H114 5.76 11.10 17.18; H115 4.28 11.66 17.98; H116 4.22 10.31 16.83; C117 5.11 14.15 15.85; H118 4.73 14.62 16.75; H119 6.20 14.12 15.91; H120 4.83 14.78 14.99; F121 2.81 12.65 15.48; Cl122 8.29 11.89 15.29; H123 7.67 12.38 14.27", "the saddle": "Si81 5.08 12.33 12.71; O111 4.82 11.61 14.20; Si112 4.25 12.30 16.06; C113 3.09 11.84 17.44; H114 3.64 11.68 18.37; H115 2.34 12.62 17.59; H116 2.57 10.91 17.21; C117 5.28 13.82 16.22; H118 4.68 14.72 16.07; H119 5.71 13.86 17.22; H120 6.11 13.83 15.50; F121 2.98 12.83 15.07; Cl122 5.69 10.71 16.57; H123 5.42 10.87 14.43", "the path's end": "Si81 5.03 12.26 12.75; O111 4.75 11.54 14.18; Si112 3.61 14.23 16.51; C113 2.52 15.54 17.20; H114 3.07 16.17 17.90; H115 2.14 16.17 16.39; H116 1.67 15.11 17.73; C117 5.01 14.83 15.48; H118 4.63 15.23 14.53; H119 5.55 15.62 15.98; H120 5.71 14.02 15.25; F121 2.67 13.28 15.59; Cl122 4.29 13.02 18.02; H123 5.00 10.62 14.27"}, "run_times": ["relaxations with the learned potential PET-MAD and D3(BJ) (121 atoms): 168 s on 8 vCPUs (Intel Xeon).", "search for the step's paths with the learned potential PET-MAD and D3(BJ) (123 atoms): 4,083 s on 16 vCPUs (Intel Xeon).", "starts for a second search with the learned potential PET-MAD and D3(BJ) (123 atoms): 572 s on 8 vCPUs (AMD EPYC).", "searches for saddles and their ends with a learned potential, and not DFT (123 atoms): 98 s on one shared H100.", "single points on a second search's paths with the learned potential PET-MAD and D3(BJ) (123 atoms): 421 s on 4 vCPUs (AMD EPYC).", "search for the lowest product with the learned potential PET-MAD and D3(BJ) (123 atoms): 469 s on 16 vCPUs (AMD EPYC).", "first guesses at the step's saddles with the learned potential PET-MAD and D3(BJ) (123 atoms): 581 s on 16 vCPUs (AMD EPYC).", "relaxations with a learned potential, and not DFT (112 atoms): 10 s on one shared H100.", "checks of the proposed structures with the learned potential PET-MAD and D3(BJ) (123 atoms): 53 s on 8 vCPUs (AMD EPYC).", "search for adsorbed complexes with the learned potential PET-MAD and D3(BJ), 2 runs (123 atoms): 657 to 960 s each on 16 vCPUs (AMD EPYC, Intel Xeon).", "single points of a molecule or a capped cluster in HSE06-D3(BJ), ωB97M-V, r²SCAN+rVV10, in a triple-zeta basis, in PySCF, 6 runs (2 to 17 atoms): 6 to 106 s each on 8 vCPUs (AMD EPYC, Intel Xeon).", "CCSD(T) of a molecule or a capped cluster in a triple-zeta basis, with MP2 in a quadruple-zeta one, in PySCF, 4 runs (2 to 15 atoms): 8 to 143 s each on 8 vCPUs (AMD EPYC, Intel Xeon).", "CCSD(T) of a molecule or a capped cluster in a triple-zeta basis, with MP2 in a quadruple-zeta one, in PySCF, 2 runs (17 atoms): 217 to 271 s each on 16 vCPUs (AMD EPYC, Intel Xeon)."]}